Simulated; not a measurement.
{"formula": "Mg5CrRh6", "space_group": "Immm", "property": "magnetic moments under pressure", "method": {"name": "r²SCAN, from cells of slightly less and more volume with the shape and atoms relaxed, at 0 K", "program": "dft", "known_error": "In our tests of r²SCAN on three strongly magnetic metals, the net moment's fall with pressure was within 12% of the measured one in two of them, but three times too small in YFe₂, and in 29 crystals whose d ln m/d ln V was 1 or more, another meta-GGA found no magnetic order in half, and typically differed by a factor of two in the rest."}, "notes": ["The remaining notes are on the crystal's structure and ground state.", "r²SCAN puts the magnetic metals Cr, Fe and Co too low in energy beside many of their compounds, so one that has been made can seem unstable, most of all where that element is among its competing phases.", "r²SCAN can give a metal moments that are too large, or that the real one lacks, and can choose the wrong order."], "structure": {"cell": {"a": 4.335, "b": 6.16, "c": 13.016}, "sites": [["Mg", "2a", 0, 0, 0], ["Mg", "4i", 0, 0, 0.3317], ["Mg", "4j", 0.5, 0, 0.1664], ["Cr", "2d", 0.5, 0, 0.5], ["Rh", "4h", 0, 0.2411, 0.5], ["Rh", "8l", 0, 0.2548, 0.1627]], "relaxed_in": "r²SCAN", "starting_structure": "a guess, made by putting other elements into another crystal's structure, and relaxing or resizing it with learned potentials"}, "values": {"log_moment_slope_with_log_volume": 1.04, "hydrostatic_bulk_modulus_GPa": 137}, "ground_state": {"method": "r²SCAN", "program": "dft", "energy_above_hull_meV_per_atom": 5, "magnetic_order": "antiferromagnetic"}, "notes_on_the_results": {"notes": ["With 2% less and more volume (steps of 0.02 in ln V), and the shape and atoms relaxed, in the same magnetic order, the pressure changes by +2.88 and −2.62 GPa, which is a bulk modulus of 137 GPa. Each 1% of volume changes a by 0.33%, b by 0.35% and c by 0.33%.", "The integral of the spin density's size, which is 0.29 μB per atom, changes by −2.08% when squeezed and by +2.09% when stretched, so d ln m/d ln V is 1.04."]}, "run_times": {"this_property": ["r²SCAN relaxation in a fixed cell, 9 runs (24 atoms, 288 k-points, spin-polarised): from 70 s to 3.6 min (both of those: 1 step) on 16 vCPUs, summing to 16 min."]}}